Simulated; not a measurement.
{"series": "Light impurities in VSi₂, between the sites", "what_changes": "the guest", "about": "These values are gathered from the members' own records, and the series may have further members that aren't given here. A pair of members is compared in the methods that have both. The methods disagree on it if two put it in opposite orders, each by more than any stated margin, and it's otherwise too close to tell if one is within that margin. Signs are counted likewise. A percentage is null where the mean size is within the margin. Agreement between methods doesn't show that they're right.", "quantities": [{"quantity": "the static solution energy from the guest's element, in eV", "methods_and_checks": ["Calculated in VASP, in an ideal crystal, at r²SCAN's structures, which began from learned potentials' searches. The other methods are single points. We found no sound measurement for this sort of guest and host, so these values are unchecked."], "members": [{"member": "H", "note": "The guest's element is taken as H₂ gas.", "r²SCAN": 0.93, "r²SCAN+rVV10": 0.9, "PBEsol": 0.71, "RPBE": 1.01}, {"member": "He", "note": "The guest's element is taken as He gas.", "r²SCAN": 5.23, "r²SCAN+rVV10": 5.22, "PBEsol": 4.91, "RPBE": 5.17}, {"member": "B", "note": "The guest's element is taken as α-rhombohedral B.", "r²SCAN": 1.32, "r²SCAN+rVV10": 1.33, "PBEsol": 1.34, "RPBE": 1.31}, {"member": "C", "note": "The guest's element is taken as diamond, which is not its standard state.", "r²SCAN": 2.74, "r²SCAN+rVV10": 2.75, "PBEsol": 2.74, "RPBE": 2.73}, {"member": "N", "note": "The guest's element is taken as N₂ gas.", "r²SCAN": 1.75, "r²SCAN+rVV10": 1.65, "PBEsol": 1.6, "RPBE": 2.11}, {"member": "O", "note": "The guest's element is taken as O₂ gas.", "r²SCAN": 0.18, "r²SCAN+rVV10": 0.09, "PBEsol": 0.11, "RPBE": 0.57}, {"member": "F", "note": "The guest's element is taken as F₂ gas.", "r²SCAN": 1.39, "r²SCAN+rVV10": 1.33, "PBEsol": 1.48, "RPBE": 1.75}, {"member": "P", "note": "The guest's element is taken as P₂ gas, which is not its standard state.", "r²SCAN": 3.07, "r²SCAN+rVV10": 2.92, "PBEsol": 2.74, "RPBE": 3.22}, {"member": "S", "note": "The guest's element is taken as S₂ gas, which is not its standard state.", "r²SCAN": 4.76, "r²SCAN+rVV10": 4.6, "PBEsol": 4.26, "RPBE": 4.83}, {"member": "Cl", "note": "The guest's element is taken as Cl₂ gas.", "r²SCAN": 7.34, "r²SCAN+rVV10": 7.2, "PBEsol": 6.66, "RPBE": 7.1}, {"member": "Ar", "note": "The guest's element is taken as Ar gas. In the lowest interstitial at least one of the host's atoms has left its own site, which may take a high barrier. The values assume that such an atom stays near, though it may go off altogether and leave the guest with a vacancy. Its own record lists a doubt.", "r²SCAN": 12.79, "r²SCAN+rVV10": 12.68, "PBEsol": 12.07, "RPBE": 12.47}, {"member": "Br", "note": "The guest's element is taken as Br₂ gas, which is not its standard state. In its lowest form the guest has taken a host atom's site, and pushed that atom out. In the lowest interstitial at least one of the host's atoms has left its own site, which may take a high barrier. The values assume that such an atom stays near, though it may go off altogether and leave the guest with a vacancy. By the quicker settings, the guest in the undisturbed crystal lies about 1.9 eV higher, and would have a higher solution energy, a stronger binding to vacancies and perhaps a lower barrier, by up to that much. Its own record lists a doubt.", "r²SCAN": 8.02, "r²SCAN+rVV10": 7.87, "PBEsol": 7.52, "RPBE": 7.91}], "agreement": {"margin": 0.03, "all methods": {"on_each_member's_sign": {"agree": 12, "disagree": 0}, "on_each_pair's_order": {"agree": 64, "disagree": 0, "too_close_to_tell": 2}}, "r²SCAN+rVV10 against r²SCAN": {"on_each_member's_sign": {"agree": 12, "disagree": 0}, "on_each_pair's_order": {"agree": 65, "disagree": 0, "too_close_to_tell": 1}, "mean_difference": -0.0817, "mean_absolute_difference_as_percent_of_the_mean_size": 2.1, "mean_absolute_difference_in_changes_between_members_as_percent_of_their_mean_size": 1.8}, "PBEsol against r²SCAN": {"on_each_member's_sign": {"agree": 12, "disagree": 0}, "on_each_pair's_order": {"agree": 65, "disagree": 0, "too_close_to_tell": 1}, "mean_difference": -0.282, "mean_absolute_difference_as_percent_of_the_mean_size": 7.3, "mean_absolute_difference_in_changes_between_members_as_percent_of_their_mean_size": 7.9}, "RPBE against r²SCAN": {"on_each_member's_sign": {"agree": 12, "disagree": 0}, "on_each_pair's_order": {"agree": 66, "disagree": 0}, "mean_difference": 0.055, "mean_absolute_difference_as_percent_of_the_mean_size": 4.4, "mean_absolute_difference_in_changes_between_members_as_percent_of_their_mean_size": 6.6}}}, {"quantity": "the static migration barrier in the easiest direction, in eV", "methods_and_checks": [{"for": ["H"], "about": "Calculated in VASP, in an ideal crystal, at r²SCAN's structures, which began from learned potentials' searches. The other methods are single points. A check against measurements of hydrogen in compounds had too few cases for a verdict."}, {"for": ["He", "F", "P", "S", "Cl", "Ar", "Br"], "about": "Calculated in VASP, in an ideal crystal, at r²SCAN's structures, which began from learned potentials' searches. The other methods are single points. We found no sound measurement for this sort of guest and host, so these values are unchecked."}, {"for": ["B", "C", "N", "O"], "about": "Calculated in VASP, in an ideal crystal, at r²SCAN's structures, which began from learned potentials' searches. The other methods are single points. A check against measurements of B, C, N or O in compounds had too few cases for a verdict."}], "members": [{"member": "H", "r²SCAN": 0.42, "r²SCAN+rVV10": 0.42, "PBEsol": 0.38, "RPBE": 0.39}, {"member": "He", "note": "With vacancies in equilibrium, r²SCAN has at most about 10^-8 of the guests as interstitials at 400 °C. Its own record lists a doubt.", "r²SCAN": 0.11, "r²SCAN+rVV10": 0.12, "PBEsol": 0.13, "RPBE": 0.08}, {"member": "B", "note": "With vacancies in equilibrium, r²SCAN has at most about 10^-2 of the guests as interstitials at 400 °C.", "r²SCAN": 2.43, "r²SCAN+rVV10": 2.44, "PBEsol": 2.3, "RPBE": 2.17}, {"member": "C", "r²SCAN": 1.16, "r²SCAN+rVV10": 1.19, "PBEsol": 1.07, "RPBE": 0.89}, {"member": "N", "r²SCAN": 0.8, "r²SCAN+rVV10": 0.79, "PBEsol": 0.54, "RPBE": 0.6}, {"member": "O", "note": "Its own record lists a doubt.", "r²SCAN": 0.42, "r²SCAN+rVV10": 0.41, "PBEsol": 0.3, "RPBE": 0.29}, {"member": "F", "note": "With vacancies in equilibrium, r²SCAN has at most about 10^-7 of the guests as interstitials at 400 °C.", "r²SCAN": 0.55, "r²SCAN+rVV10": 0.54, "PBEsol": 0.45, "RPBE": 0.48}, {"member": "P", "note": "With vacancies in equilibrium, r²SCAN has at most about 10^-32 of the guests as interstitials at 400 °C. Its own record lists a doubt.", "r²SCAN": 1.41, "r²SCAN+rVV10": 1.41, "PBEsol": 1.29, "RPBE": 1.21}, {"member": "S", "note": "With vacancies in equilibrium, r²SCAN has at most about 10^-35 of the guests as interstitials at 400 °C. Its own record lists a doubt.", "r²SCAN+rVV10": 0.67, "PBEsol": 0.42, "RPBE": 0.29}, {"member": "Cl", "note": "With vacancies in equilibrium, r²SCAN has at most about 10^-34 of the guests as interstitials at 400 °C. Its own record lists a doubt.", "r²SCAN": 0.1, "r²SCAN+rVV10": 0.11, "PBEsol": 0.32, "RPBE": 0.28}, {"member": "Ar", "note": "In the lowest interstitial at least one of the host's atoms has left its own site, which may take a high barrier. The values assume that such an atom stays near, though it may go off altogether and leave the guest with a vacancy. With vacancies in equilibrium, r²SCAN has at most about 10^-32 of the guests as interstitials at 400 °C. Its own record lists a doubt.", "r²SCAN": 0.64, "r²SCAN+rVV10": 0.68, "PBEsol": 0.89, "RPBE": 0.75}, {"member": "Br", "note": "In its lowest form the guest has taken a host atom's site, and pushed that atom out. In the lowest interstitial at least one of the host's atoms has left its own site, which may take a high barrier. The values assume that such an atom stays near, though it may go off altogether and leave the guest with a vacancy. By the quicker settings, the guest in the undisturbed crystal lies about 1.9 eV higher, and would have a higher solution energy, a stronger binding to vacancies and perhaps a lower barrier, by up to that much. With vacancies in equilibrium, r²SCAN has at most about 10^-33 of the guests as interstitials at 400 °C. Its own record lists a doubt.", "r²SCAN": 1.73, "r²SCAN+rVV10": 1.75, "PBEsol": 1.53, "RPBE": 1.5}]}, {"quantity": "log₁₀ of a lone interstitial's diffusivity in m²/s, in the fastest direction at 400 °C, by transition-state theory with the guest's own vibrations", "methods_and_checks": [{"for": ["H"], "about": "Calculated in VASP, in an ideal crystal, at r²SCAN's structures, which began from learned potentials' searches. The other methods are single points. A check against measurements of hydrogen in compounds had too few cases for a verdict."}, {"for": ["He", "F", "P", "S", "Cl", "Ar", "Br"], "about": "Calculated in VASP, in an ideal crystal, at r²SCAN's structures, which began from learned potentials' searches. The other methods are single points. We found no sound measurement for this sort of guest and host, so these values are unchecked."}, {"for": ["B", "C", "N", "O"], "about": "Calculated in VASP, in an ideal crystal, at r²SCAN's structures, which began from learned potentials' searches. The other methods are single points. A check against measurements of B, C, N or O in compounds had too few cases for a verdict."}], "members": [{"member": "H", "r²SCAN": -9.4, "r²SCAN+rVV10": -9.4, "PBEsol": -9.1, "RPBE": -9.1}, {"member": "He", "note": "With vacancies in equilibrium, r²SCAN has at most about 10^-8 of the guests as interstitials at 400 °C. Its own record lists a doubt.", "r²SCAN": -7.3, "r²SCAN+rVV10": -7.3, "PBEsol": -7.3, "RPBE": -7.0}, {"member": "B", "note": "With vacancies in equilibrium, r²SCAN has at most about 10^-2 of the guests as interstitials at 400 °C.", "r²SCAN": -23.8, "r²SCAN+rVV10": -23.9, "PBEsol": -22.9, "RPBE": -21.9}, {"member": "C", "r²SCAN": -15.3, "r²SCAN+rVV10": -15.5, "PBEsol": -14.5, "RPBE": -13.3}, {"member": "N", "r²SCAN": -12.6, "r²SCAN+rVV10": -12.5, "PBEsol": -10.7, "RPBE": -11.1}, {"member": "O", "note": "Its own record lists a doubt.", "r²SCAN": -10.3, "r²SCAN+rVV10": -10.3, "PBEsol": -9.5, "RPBE": -9.3}, {"member": "F", "note": "With vacancies in equilibrium, r²SCAN has at most about 10^-7 of the guests as interstitials at 400 °C.", "r²SCAN": -10.4, "r²SCAN+rVV10": -10.5, "PBEsol": -10.0, "RPBE": -10.0}, {"member": "P", "note": "With vacancies in equilibrium, r²SCAN has at most about 10^-32 of the guests as interstitials at 400 °C. Its own record lists a doubt.", "r²SCAN": -16.4, "r²SCAN+rVV10": -16.5, "PBEsol": -15.5, "RPBE": -14.9}, {"member": "S", "note": "With vacancies in equilibrium, r²SCAN has at most about 10^-35 of the guests as interstitials at 400 °C. Its own record lists a doubt.", "r²SCAN+rVV10": -11.6, "PBEsol": -9.7, "RPBE": -8.7}, {"member": "Cl", "note": "With vacancies in equilibrium, r²SCAN has at most about 10^-34 of the guests as interstitials at 400 °C. Its own record lists a doubt.", "r²SCAN": -8.4, "r²SCAN+rVV10": -8.4, "PBEsol": -9.3, "RPBE": -9.1}, {"member": "Ar", "note": "In the lowest interstitial at least one of the host's atoms has left its own site, which may take a high barrier. The values assume that such an atom stays near, though it may go off altogether and leave the guest with a vacancy. With vacancies in equilibrium, r²SCAN has at most about 10^-32 of the guests as interstitials at 400 °C. Its own record lists a doubt.", "r²SCAN": -12.1, "r²SCAN+rVV10": -12.2, "PBEsol": -13.4, "RPBE": -12.7}, {"member": "Br", "note": "In its lowest form the guest has taken a host atom's site, and pushed that atom out. In the lowest interstitial at least one of the host's atoms has left its own site, which may take a high barrier. The values assume that such an atom stays near, though it may go off altogether and leave the guest with a vacancy. By the quicker settings, the guest in the undisturbed crystal lies about 1.9 eV higher, and would have a higher solution energy, a stronger binding to vacancies and perhaps a lower barrier, by up to that much. With vacancies in equilibrium, r²SCAN has at most about 10^-33 of the guests as interstitials at 400 °C. Its own record lists a doubt.", "r²SCAN": -20.4, "r²SCAN+rVV10": -20.6, "PBEsol": -19.3, "RPBE": -19.0}]}]}